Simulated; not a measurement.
{"formula": "Ag2SiTe4", "space_group": "I-42m", "property": "relaxed structure and formation energy", "method": {"name": "r²SCAN+rVV10", "program": "dft"}, "notes": ["A learned potential took the relaxation's first steps, and DFT finished it. No distortion of lower symmetry was looked for, except any that an order of spins or orbitals brings, so the crystal may be unstable against one.", "The values with spin–orbit coupling rest on a further run, with no atom moved. All the others leave it out.", "The hull is built from a list of measured and predicted phases of these elements, in the same method. Most of those were relaxed by a learned potential and then loosely by DFT, which in a few left the potential's cell as it was.", "In our tests the cohesive energies of 22 transition metals missed by 0.4 eV per atom on average, and a compound carries its elements' errors in proportion.", "The states at the Fermi level are averaged over about 0.1 eV.", "The formation energy is relative to fcc Ag, diamond Si and trigonal Te.", "Our list of phases has no other structure of this formula, so none was compared."], "structure": {"cell": {"a": 5.838, "c": 12.306}, "sites": [["Ag", "4d", 0, 0.5, 0.25], ["Si", "2a", 0, 0, 0], ["Te", "8i", 0.2376, 0.2376, 0.395]], "relaxed_in": "r²SCAN+rVV10", "before_relaxation": {"source": "a calculated one from the Alexandria database", "space_group": "I-42m", "cell": {"a": 5.978, "c": 12.304}, "sites": [["Ag", "4d", 0, 0.5, 0.25], ["Si", "2a", 0, 0, 0], ["Te", "8i", 0.24, 0.24, 0.395]]}}, "values": {"formation_energy_eV_per_atom": 0.023, "energy_above_hull_meV_per_atom": 95, "cohesive_energy_eV_per_atom": 3.0, "band_gap_eV": 0.0, "states_at_fermi_level_per_eV_per_atom": 0.66, "unenhanced_sommerfeld_coefficient_mJ_per_K2_per_mol_of_atoms": 1.54, "density_g_per_cm3": 5.97, "volume_Å3_per_atom": 29.96, "magnetic_order": "none", "formation_energy_with_spin_orbit_eV_per_atom": 0.018, "band_gap_with_spin_orbit_eV": 0.0, "states_at_fermi_level_with_spin_orbit_per_eV_per_atom": 0.59, "dimensions_of_bonding": 3, "is_polar": false, "nearest_neighbours_Å": {"Si–Te": 2.52, "Ag–Te": 2.73}, "neighbours": {"Ag": "4 Te at 2.73 Å [AgTe₄ tetrahedron, angles 98 to 115°]", "Si": "4 Te at 2.52 Å [SiTe₄ tetrahedron, angles 105 to 118°]", "Te": "1 Si at 2.52 Å and 2 Ag at 2.73 Å"}, "lowest_mixture_of_other_formulas": [{"formula": "Ag8SiTe6", "space_group": "Pmn2_1", "share_of_atoms": 0.536, "formation_energy_eV_per_atom": -0.085, "structure_is_from": "Alexandria"}, {"formula": "SiTe2", "space_group": "P2_1/c", "share_of_atoms": 0.321, "formation_energy_eV_per_atom": -0.082, "structure_is_by_analogy": true}, {"formula": "Te", "share_of_atoms": 0.143}], "energy_above_that_mixture_meV_per_atom": 95}, "notes_on_the_results": {"notes": ["Through its 4 Te, Ag shares corners with 4 Ag (Ag–Te–Ag 98°) and 4 Si. Through its 4 Te, Si shares corners with 8 Ag.", "No lower state came from starting with parallel spins."], "on_the_method": {"known_error": "On compounds with a large volume per atom in our tests, it missed measured formation enthalpies by 0.06 eV per atom and volumes by 1.7% on average. Its competing phases and elements may have used any of our builds. Put on one zero, their energies agreed within 0.13 meV per atom in nine of ten, but about one magnetic run in fifty ended in another state."}}, "run_times": {"relaxation_and_ground_state": ["The learned potential PET-MAD, first guess at the structure, which DFT may not use (7 atoms): 13 s on 4 vCPUs (AMD EPYC).", "r²SCAN+rVV10 single point, 5 runs (7 atoms): from 12 s (147 k-points, light settings) to 51 s (400 k-points) on 4 vCPUs (Intel Xeon), summing to 2.0 min.", "r²SCAN+rVV10 relaxation (7 atoms, 200 k-points, 6 steps): 18 s on 16 vCPUs (Intel Xeon).", "r²SCAN+rVV10 single point with band energies (7 atoms, 200 k-points, bands at 112 k-points): 18 s on 16 vCPUs (Intel Xeon).", "r²SCAN+rVV10 single point with density of states (7 atoms, 5×5×5 k-mesh, 10×10×10 k-mesh for the density of states): 29 s on 4 vCPUs (Intel Xeon).", "r²SCAN+rVV10+SOC single point with density of states (7 atoms, 5×5×5 k-mesh, 10×10×10 k-mesh for the density of states): 44 s on 16 vCPUs (Intel Xeon).", "Together these used 32 vCPU-minutes."]}}